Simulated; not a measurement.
{"formula": "V4ZnInC2", "space_group": "P-6m2", "property": "optical response and colour of a metal", "method": {"name": "r²SCAN", "program": "dft", "known_error": "In our tests on 21 metals, its reflectance near 633 nm missed the measured one by 4 percentage points in the median, but by 19 to 28 in copper, TiN and AuAl₂, and in an earlier test by 38 in VN."}, "notes": ["The spectrum is that of independent particles, without local fields or spin–orbit coupling. The free electrons' damping isn't calculated, but taken as 0.1 eV. The transitions between bands are smeared by 0.1 eV, and their lifetimes, which would smooth peaks and dips, are left out.", "A reflectance is a flat surface's at normal incidence, and the colour is that of its mirror reflection in daylight. They and ε are means over polarisations. The film is free-standing and has that mean ε, and the sunlight is AM1.5G. The sphere is far smaller than the wavelength, and a value for a range is a mean over photon energy. The dip is the lowest clear local minimum from 390 to 750 nm, and its place is only rough.", "The lowest plasmon is taken as the first energy at which ε₁ rises through zero with an ε₂ under 2, or under 5 if that zero is sharp. The strongest peak of energy loss can lie far higher. Over 8 eV ε₁ often grazes zero, so the plasmon can be many eV wide, and another zero could have counted. Its energy hasn't been tested against measurement."], "values": {"unscreened_plasma_energy_of_free_electrons_eV": 2.75, "least_unscreened_plasma_energy_over_polarisations_eV": 2.43, "polarisation_of_plasmon_and_onset": "across c", "lowest_plasmon_eV": 13.23, "interband_onset_eV": null, "reflectance_percent": {"450 nm": 51, "550 nm": 52, "633 nm": 54, "650 nm": 52}, "permittivity_at_633_nm": {"ε1": 8.7, "ε2": 26}, "dip_in_reflectance": {"wavelength_nm": 670, "reflectance_percent": 51}, "interband_ε2": {"0.5 eV": 42, "0.75 eV": 53, "1 eV": 37, "1.25 eV": 29, "1.5 eV": 22, "2 eV": 27, "3 eV": 16, "5 eV": 13}, "colour_CIELAB": {"L*": 78, "a*": 0, "b*": 3, "C*": 3}, "sunlight_absorbed_by_an_opaque_piece_percent": 45, "daylight_through_a_10_nm_film_percent": 20, "width_of_hyperbolic_range_eV": 0.0, "absorption_of_a_small_sphere_in_water_um2_per_um3": {"400 to 700 nm": 13, "700 to 1350 nm": 4.8}, "mean_interband_ε2_from_800_to_2500_nm": 37}, "structure": {"cell": {"a": 2.957, "c": 13.242}, "sites": [["V", "2g", 0, 0, 0.3224], ["V", "2h", "1/3", "2/3", 0.1614], ["Zn", "1a", 0, 0, 0], ["In", "1d", "1/3", "2/3", 0.5], ["C", "2i", "2/3", "1/3", 0.241]], "relaxed_in": "r²SCAN", "starting_structure": "a calculated one from the Open Quantum Materials Database"}, "ground_state": {"method": "r²SCAN", "program": "dft", "energy_above_hull_meV_per_atom": 9, "magnetic_order": "none"}, "notes_on_the_results": {"notes": ["The free electrons' plasma energy is 2.75 eV (2.9 across c and 2.4 along c). The plasmon is given for light polarised across c, where the crystal conducts best. That polarisation's ε₁ first rises through zero at 0.39 eV, but with an ε₂ of 62 that is too damped to count as a plasmon. The lowest zero that is sharp, or has little loss, is the plasmon at 13.23 eV.", "Up to 8 eV, the mean ε₂ of the transitions between bands has local peaks of 18 at 4.4 eV and 15 at 5.6 eV. For light polarised across c, the ε₂ of the transitions between bands is already over 1 at 0.3 eV, the lowest energy that is looked at, so no onset is given. A clear window, in which it stays under 1 just above the plasmon, is looked for only where the plasmon lies under 5 eV.", "At 633 nm, depending on the polarisation, it reflects 53% across c and 57% along c, a contrast of 5 points by the unrounded values.", "Between 0.5 and 5 eV, a small sphere of it in water absorbs with its most prominent peak at 3.63 eV, where its cross-section for each volume is 31 μm² per μm³ and ε is 2.1 + 6.1i for the polarisation that absorbs most. By 5 eV that cross-section has risen further, to 38. The sphere's plasmon needs ε₁ near −3.5 and a small ε₂.", "From 2.05 eV to 2.53 eV, ε₁ is negative for one polarisation and positive for another, and that is the widest of several such stretches. But to count as hyperbolic it has to be larger in size than ε₂ in both, and no such range is 0.05 eV wide. Within that stretch it comes nearest at 2.32 eV, where ε is 5.8 + 21i across c and −1.4 + 19i along c."]}, "run_times": {"this_property": ["r²SCAN single point with independent-particle optics (8 atoms, 900 k-points, 97 bands, k·p interpolation between the k-points): 78 s on 4 vCPUs (AMD EPYC)."]}}